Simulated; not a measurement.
{"formula": "Cr3Ge", "space_group": "Pm-3n", "property": "electric field gradients and quadrupole couplings", "method": {"name": "r²SCAN", "program": "dft", "known_error": "In our tests on 74 crystals, none a known magnet or with a U, 83 quadrupole couplings lay typically 10% from the measured ones, but small ones can be far off, and in four salts with nearly degenerate d orbitals Fe's Mössbauer splittings were mostly 1.6 to 3 times too large."}, "notes": ["The gradients are for atoms at rest. Vzz is the tensor's principal value of largest size. A coupling is the size of eQVzz/h, for the isotope's tabulated quadrupole moment Q (Stone, IAEA, INDC(NDS)-0833, 2021).", "The gradients are those of the magnetic state, whose order, uneven filling of the orbitals or slight distortion can give a site a gradient or an asymmetry that the structure's symmetry forbids. Where it makes a site's atoms differ, the largest is given. An NQR line leaves out the hyperfine field of that order, which would split it.", "The remaining notes are on the crystal's structure and ground state.", "r²SCAN puts the magnetic metals Cr, Fe and Co too low in energy beside many of their compounds, so one that has been made can seem unstable, most of all where that element is among its competing phases.", "r²SCAN can give a metal moments that are too large, or that the real one lacks, and can choose the wrong order."], "caution": "Some of these results are doubtful; see the notes after them.", "structure": {"cell": {"a": 4.676}, "sites": [["Cr", "6c", 0.25, 0, 0.5], ["Ge", "2a", 0, 0, 0]], "relaxed_in": "r²SCAN", "starting_structure": "a calculated one from the Materials Project"}, "values": {"sites": {"Cr": {"Vzz_1e21_V_per_m2": -1.35, "asymmetry": 0.92, "Vzz_axis": "along ⟨110⟩", "isotope": "53Cr", "quadrupole_coupling_size_MHz": 4.88, "highest_NQR_line_MHz": 2.76}, "Ge": {"Vzz_1e21_V_per_m2": 1.06, "asymmetry": 0.0, "isotope": "73Ge", "quadrupole_coupling_size_MHz": 5.01, "highest_NQR_line_MHz": 0.836}}}, "ground_state": {"method": "r²SCAN", "program": "dft", "energy_above_hull_meV_per_atom": 37, "magnetic_order": "antiferromagnetic"}, "notes_on_the_results": {"notes": ["By Löwdin's projections, Cr's d orbitals hold 5.19 electrons, and dxy + dx²−y² − (dxz + dyz)/2 − dz² is −0.07, with z along the axis of Vzz. These counts move charge from anions to cations, so they compare only between sites with like neighbours, and to about 0.03 electron. A positive imbalance makes Vzz more positive, but uneven p orbitals, which aren't counted, often outweigh it.", "At Ge, a coarser mesh of k-points may change the gradient by up to a quarter, or by 0.04 × 10²¹ V/m² where it is small.", "Where the asymmetry is near 1, Vzz's sign and axis say little.", "The remaining notes are on the crystal's structure and ground state.", "In its magnetic order, a distortion strains the crystal by up to 0.8% and shifts atoms by up to 0.01 Å, which is averaged out in the structure that is given."]}, "run_times": {"this_property": ["r²SCAN single point with electric field gradients, 2 runs (8 atoms, spin-polarised): 91 s (2,048 k-points) and 2.1 min (4,000 k-points) on 16 vCPUs (Intel Xeon).", "r²SCAN single point (8 atoms, 864 k-points, spin-polarised): 73 s on 4 vCPUs (AMD EPYC).", "Together these used 63 vCPU-minutes."]}}